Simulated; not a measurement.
{"formula": "BaAl2O4", "space_group": "P6_322", "property": "orbital make-up of the electronic states", "method": {"name": "r²SCAN, with Löwdin's projections of the states", "program": "our DFT code", "known_error": "In our tests on 61 crystals, our DFT code and VASP agreed within 0.05 eV on a centre and 1 point on a share nine times in ten, but another choice of orbitals often changes a share by 10 to 60% of itself, and typically moves a centre by 0.1 eV, or by 0.3 for an early metal's d and 0.7 for a metal's p."}, "notes": ["Our DFT code projects the states on free atoms' orbitals, made orthogonal by Löwdin's method, and our own script averages over energy, so counts and shares are approximate.", "A shell's centre is the mean energy of the middle 80% of its filled states, over all its element's atoms, and its marks are the means around their 10% and 90% points. Its count includes its share of the bonds, so a formally empty shell has one too.", "What a shell has below the lowest energy that is counted, as in the 2s bands of N, O and F, is left out, so its count can be short.", "Energies are from the valence-band top, and states are counted down to −12 eV, or −17 for Ba 5p. A shell may have gaps between its marks, so its centre is a mean and needn't be a level. Weight in a distant band can pull a mark far out, and the centre too.", "The shares of the highest filled and the lowest empty state are means over any states that are degenerate with them. Those within 0.3 eV can differ, since a flatter band nearby can outweigh that state.", "The empty d shell of Ba is projected on for the shares, and not for the counts.", "The d shell of Ba is wide enough to take in part of the neighbours' states, so its weight in the filled states can be too high.", "These states are calculated without spin–orbit coupling, which would split Ba 5p.", "The remaining notes are on the crystal's structure and ground state.", "The gap in r²SCAN is typically 20 to 30% too narrow, by our tests."], "caution": "Some of these results are doubtful; see the notes after them.", "structure": {"cell": {"a": 5.203, "c": 8.894}, "sites": [["Ba", "2b", 0, 0, 0.25], ["Al", "4f", "1/3", "2/3", 0.0541], ["O", "2c", "1/3", "2/3", 0.25], ["O", "6g", 0.6463, 0, 0]], "relaxed_in": "r²SCAN", "starting_structure": "a calculated one from the Materials Project"}, "values": {"filled_shells": {"Ba 5p": {"electrons_per_atom": 5.9, "centre_eV": -10.48, "lower_mark_eV": -10.6, "upper_mark_eV": -9.9}, "Al 3p": {"electrons_per_atom": 0.7, "centre_eV": -2.86, "lower_mark_eV": -5.5, "upper_mark_eV": -1.3}, "O 2p": {"electrons_per_atom": 5.3, "centre_eV": -1.82, "lower_mark_eV": -4.2, "upper_mark_eV": -0.4}}, "shares_within_0.3_eV_of_the_valence_band_top_percent": {"O 2p": 96, "Ba 5d": 2, "the rest": 2}, "shares_within_0.3_eV_of_the_conduction_band_bottom_percent": {"Ba 5d": 12, "O 2p": 5, "Al 3p": 4, "the rest": 80}, "shares_of_the_highest_filled_state_percent": {"O 2p": 97, "Ba 5d": 2, "the rest": 2}, "shares_of_the_lowest_empty_state_percent": {"Ba 5d": 11, "Al 3p": 3, "O 2p": 3, "the rest": 84}}, "ground_state": {"method": "r²SCAN", "program": "our DFT code", "energy_above_hull_meV_per_atom": 0, "magnetic_order": "none"}, "notes_on_the_results": {"notes": ["The highest energy at which Ba 5p holds most of the states is −10.30 eV, and the next band begins 4.85 eV above that.", "The rest of the states lies in shells that aren't named, such as most elements' outer s, or in no orbital, as between the atoms. At the conduction-band bottom it is so large that the named shells are a poor description. Most metals' empty p shells aren't projected on, so their neighbours' counts and shares take in part of that weight."]}, "run_times": {"this_property": ["Our DFT code, r²SCAN single point with density of states, 2 runs (14 atoms, 108 k-points, 1,008-point k-mesh for the density of states): 7 to 8 s each on 16 vCPUs (AMD EPYC).", "Of these, the runs added for the analysis of the shells used 1.9 vCPU-minutes.", "Of these, the runs added for the analysis of the band edges used 2.1 vCPU-minutes."]}}